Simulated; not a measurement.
{"formula": "CsCoRhCl6", "space_group": "C2", "property": "electric field gradients and quadrupole couplings", "method": {"name": "r²SCAN+U+rVV10 (U = 2.3 eV on Co)", "program": "dft", "known_error": "In our tests on 74 crystals, none a known magnet or with a U, 83 quadrupole couplings lay typically 10% from the measured ones, but small ones can be far off, and in four salts with nearly degenerate d orbitals Fe's Mössbauer splittings were mostly 1.6 to 3 times too large."}, "notes": ["The gradients are for atoms at rest. Vzz is the tensor's principal value of largest size. A coupling is the size of eQVzz/h, for the isotope's tabulated quadrupole moment Q (Stone, IAEA, INDC(NDS)-0833, 2021). A site's number counts its element's sites in the structure's order.", "The gradients are those of the magnetic state, whose order, uneven filling of the orbitals or slight distortion can give a site a gradient or an asymmetry that the structure's symmetry forbids. Where it makes a site's atoms differ, the largest is given. An NQR line leaves out the hyperfine field of that order, which would split it.", "The remaining notes are on the crystal's structure and ground state.", "The crystal's structure is within 0.1 Å of space group P312.", "In our tests on five chlorides and bromides, the gap in r²SCAN with a U was up to 1.5 eV too narrow.", "r²SCAN+U+rVV10 can choose the wrong magnetic order, or give one to a crystal that really has none.", "With a U, an order of the d orbitals can distort a crystal far more than it really does."], "caution": "The crystal's structure or ground state is in some doubt; see the notes after the results.", "structure": {"cell": {"a": 6.151, "b": 10.719, "c": 7.854, "beta": 90.02}, "sites": [["Cs", "2a", 0, 0, 0], ["Co", "2b", 0, 0.3327, 0.5], ["Rh", "2b", 0, 0.6658, 0.5], ["Cl", "4c", 0.1357, 0.5053, 0.3271], ["Cl", "4c", 0.1698, 0.8163, 0.3279], ["Cl", "4c", 0.1872, 0.1761, 0.3294]], "relaxed_in": "r²SCAN+U+rVV10 (U = 2.3 eV on Co)", "starting_structure": "a calculated one from the Alexandria database"}, "values": {"sites": {"Cs": {"Vzz_1e21_V_per_m2": -9.82, "asymmetry": 0.01, "isotope": "133Cs", "quadrupole_coupling_size_MHz": 0.814, "highest_NQR_line_MHz": 0.175}, "Co": {"Vzz_1e21_V_per_m2": 8.44, "asymmetry": 0.02, "isotope": "59Co", "quadrupole_coupling_size_MHz": 85.7, "highest_NQR_line_MHz": 18.4}, "Rh": {"Vzz_1e21_V_per_m2": 1.03, "asymmetry": 0.16}, "Cl1": {"Vzz_1e21_V_per_m2": 16.2, "asymmetry": 0.76, "Vzz_axis": "towards a neighbouring Rh", "isotope": "35Cl", "quadrupole_coupling_size_MHz": 32.1, "highest_NQR_line_MHz": 17.5}, "Cl2": {"Vzz_1e21_V_per_m2": 16.2, "asymmetry": 0.74, "Vzz_axis": "towards a neighbouring Rh", "isotope": "35Cl", "quadrupole_coupling_size_MHz": 32.0, "highest_NQR_line_MHz": 17.4}, "Cl3": {"Vzz_1e21_V_per_m2": 16.2, "asymmetry": 0.74, "Vzz_axis": "towards a neighbouring Rh", "isotope": "35Cl", "quadrupole_coupling_size_MHz": 32.0, "highest_NQR_line_MHz": 17.4}}}, "ground_state": {"method": "r²SCAN+U+rVV10", "program": "dft", "energy_above_hull_meV_per_atom": 45, "magnetic_order": "ferromagnetic", "kind_of_order_is_decided_in_this_method": false}, "notes_on_the_results": {"notes": ["By Löwdin's projections, Cl1's p orbital along the axis of Vzz holds 1.63 electrons, and the two across it 1.90 each on average; Cl2's p orbital along the axis of Vzz holds 1.63 electrons, and the two across it 1.91 each on average; Cl3's p orbital along the axis of Vzz holds 1.62 electrons, and the two across it 1.90 each on average. These counts move charge from anions to cations, so they compare only between sites with like neighbours, and to about 0.03 electron. In our tests such counts followed large changes of a gradient, but not always those of about 10%.", "The remaining notes are on the crystal's structure and ground state.", "The crystal's relaxation began in space group P312 with 9 atoms in the primitive cell, and didn't keep that symmetry.", "The magnetic order is undecided, since the lowest states are too close to rank with confidence.", "The electrons with a U may settle in several states, and this is the lowest that a search found in this cell."]}, "run_times": {"this_property": ["r²SCAN+U+rVV10 single point with electric field gradients (9 atoms, 180 k-points, spin-polarised): 31 s on 16 vCPUs (Intel Xeon).", "r²SCAN+U+rVV10 single point (9 atoms, 180 k-points, spin-polarised): 45 s on 16 vCPUs (Intel Xeon).", "Together these used 20 vCPU-minutes."]}}